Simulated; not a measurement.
{"film": "amorphous In–Ga–Zn oxide (In:Ga:Zn = 3:1:1)", "defect": "one H in an oxygen vacancy", "series": "Single H atoms in oxygen vacancies in amorphous In–Ga–Zn oxide (In:Ga:Zn = 3:1:1), from site to site", "method": "Plane-wave PAW DFT in our DFT code, at the one k-point (¼, ¼, ¼) and at the film's own fixed lattice. r²SCAN found the structures, with the middle of a smooth cutoff at 330 eV in the searches and then at 540 eV. HSE06, DD-PBE0 and HISS are single points at those structures, at 510 eV. DD-PBE0 has 1/ε∞ = 0.26 of exact exchange, by the film's calculated ε∞, and HISS is a double range-separated hybrid. An even number of electrons was relaxed without spin, and then tested for a lower magnetic state in r²SCAN, but in the hybrids only at saddles with a narrow gap. \"HSE06, relaxed\" is no single point, but has each structure converged again in HSE06. At each charge DFT relaxed starting structures about the site, and for a full shell that stayed there a learned potential proposed more. The lowest form at the site was taken, which needn't be the lowest in the cell. Where hops were searched, it then settled, step by step, into any lower minimum that it reaches with its electrons kept, either over less than 0.2 eV or, if that minimum is no hop away, by a way no higher than its lowest hop. Values are for the settled form unless they say otherwise. Only forms with the H on metal were searched, and a hydroxyl beside trapped electrons may lie lower. Further electrons count as the defect's if a metal within 4.2 Å of the H has a good share of them, so their trap may be a new bond beside it. Some starts at −1 moved metals or an O by 1 to 3 Å to make room for one, and how fast such a form arises is unknown. The learned potential followed up only the first round of those starts, and only where that gave a new or lower form. A formation energy has the Fermi level at the conduction edge, counts O from ½O₂ and H from ½H₂ at rest, and has Kumagai and Oba's correction for a charge's images. A level (q/q′) is the Fermi level at which those charges tie. Levels are counted from the same method's conduction edge in the perfect cell, with its atoms at rest, so a negative one is in the gap and a positive one in the band. That edge is at Γ, from a 2×2×2 mesh. Electrons that spread over more than a quarter of the atoms are the band's, and give no value. Atoms' shares and charges, lengths and harmonic wavenumbers are r²SCAN's. A free energy adds the ideal gas and three modes for each atom that comes or goes, and no other change in the film's vibrations or edges. To see whether the glass itself had relaxed, each full shell's form was undone, with any missing O put back in the best of up to 25 holes. A form one hop away wasn't, and may include such a gain. It's the end of one of the lowest few hops, and others may end lower. In, Ga and Zn count as bonded to O within 2.65, 2.35 and 2.5 Å, and to H within 2.45, 2.2 and 2.25. A bond to O is broken or made if it passes that by 0.15 Å on both sides. Coordinates are in Å from the O, the vacant site, the H or the middle of two H.", "film's_making": "The film is modelled by 8 cubic, periodic and stoichiometric cells of 168 atoms, with no surface and no hydrogen of their own. A learned potential cooled each from a melt, at 10 K/ps from 1,900 to 700 K, at no pressure. r²SCAN relaxed the cells to zero pressure, though a cube keeps a shear stress of about 1 GPa, and aged them: it put a vacancy (neutral, and +2) or a proton at each O, or a hydride beside each metal atom, relaxed, undid that and relaxed again, and kept any form that was over 0.04 eV lower with no O–O or metal–metal bond. A wider search can still find lower ones. A sputtered or ALD film isn't made so, and its structure may differ.", "known_errors": "At 34 sites r²SCAN's search was repeated with twice the effort and another seed. Of their 60 forms, 49 kept their energy within 0.05 eV. Seven came out lower, by up to 0.4 eV (about 30% of r²SCAN's gap), and four higher, by up to 0.75. Forms in five compositions were relaxed again in cells eight times as large, in r²SCAN at the lower cutoff and with no new search. Some bare vacancies then gave their electrons to the band, and fell by 0.4 to 1.5 eV (30% of r²SCAN's gap or more), so the small cell can hold forms that a film wouldn't. They were all three neutral ones whose filled level lay within 0.3 eV of the conduction edge, three of 13 from there to 0.7, and seven of nine at +1 within 0.6, but none of 13 deeper forms. With electrons kept at the defect, 39 levels moved by 0.05 eV (root mean square; 4% of that gap), and 81 formation energies by 0.06, but 20 others, in which more than five atoms move over 0.5 Å, by 0.18 (15%). At the same structures, 16 r²SCAN levels differed in VASP by 0.04 eV, and 40 formation energies by 0.07 (root mean squares; 3 and 5% of the gap). From each method's conduction edge, 29 levels lay on average 0.57 eV higher in r²SCAN than in the RPA with G₀W₀'s edge, and 0.40 higher in HSE06 (19 and 14% of G₀W₀'s gap). DD-PBE0's and HISS's differed from the RPA's by 2 and 5% of it (root mean squares), though their gaps are 17% wider. Those tests were made before starts that rearrange the film were added at −1. With about twice the starts, that form's energy then stayed within 0.05 eV at 11 of 16 sites, fell at two, by up to 0.7 eV (about half of r²SCAN's gap), and rose at three, by up to 0.5. In cells eight times as large, 20 forms with two electrons trapped beside one H were relaxed again too. Five of the nine whose filled level lay over r²SCAN's conduction edge or within 0.3 eV of it gave them to the band, but none of 11 deeper ones. With their electrons kept, their levels moved by 0.05 eV (root mean square; 3% of r²SCAN's gap). ", "lab_check": "We found no measured thermodynamic level or formation energy of this defect in an amorphous film, so those and their trends with composition are unchecked. In crystalline ZnO, r²SCAN makes H on an O site a shallow donor, as is observed. Five of hydrogen's harmonic wavenumbers in crystalline ZnO and In₂O₃ were 5.3% from measured ones in r²SCAN (root mean square, with the stretches' anharmonicity taken out), which just misses our bar of 5%. This defect's two were 8% low and 5% high. HSE06's gap of amorphous InGaZnO₄ is 21% under measured ones, and DD-PBE0's and HISS's are 8 to 9% over.", "cell": {"atoms": "In42 Ga14 Zn14 O98", "side_Å": 12.91, "film's_density_g/cm³": 6.27}, "site": "cell 2, site 106 (In3), an O that was chosen at random, apart from its cell's others", "that_O_in_the_perfect_film": {"its_metals_(and_how_many_O_each_has)": "In at 2.03 Å (6 O), In at 2.06 Å (6 O), In at 2.09 Å (6 O)", "Bader_charge_e": -1.3, "electron's_potential_energy_over_the_mean_at_O_eV": 0.72, "atoms_within_3.5_Å_xyz": "O 0.00 0.00 0.00; In 0.91 -0.88 1.58; In -1.63 -0.88 -0.90; In 0.01 1.89 -0.88; O -1.91 1.04 -1.77; O -0.23 -1.48 -2.41; O 2.84 -0.48 0.74; O 1.39 1.39 -2.32; O -0.93 -0.95 2.75; O 1.31 1.18 2.52; O -3.04 0.26 0.31; O -0.72 2.89 0.80; O 1.36 -2.79 0.56; In 2.91 0.61 -1.10; O 2.19 2.39 0.12; O -1.92 -2.89 -0.04"}, "cell's_gap_eV": {"r²SCAN": 1.07, "HSE06": 2.12, "DD-PBE0": 2.9, "HISS": 3.01, "HSE06, relaxed": 2.19}, "calculated_static_permittivity_in_the_correction": 13.9, "charges": [{"charge": "+1", "starting_structures": "24", "hydrogen_is": "H on metal", "hydrogen": [{"nearest_O_Å": 2.728, "its_metals": "In at 1.91 Å (5 O), In at 1.98 Å (5 O), In at 2.38 Å (5 O)", "Bader_charge_e": -0.49}], "from_the_chosen_site_Å": 0.2, "film's_change": {"furthest_move": "O by 0.22 Å"}, "atoms_within_3.5_Å_xyz": "H 0.00 0.00 0.00; In 0.97 -0.77 1.46; In -1.53 -0.76 -0.99; In 0.17 2.15 -0.99; O -1.67 1.19 -1.79; O -0.10 -1.34 -2.44; O -0.83 -0.80 2.61; O -2.91 0.38 0.21; O 2.86 -0.34 0.59; O -0.63 2.84 0.75; O 1.43 1.33 -2.33; O 1.39 1.28 2.39; O 1.44 -2.65 0.46; O -1.81 -2.74 -0.13; O 2.28 2.51 -0.03; Zn -1.64 -2.40 1.77; In 3.10 0.74 -1.24", "H's_wavenumbers_cm⁻¹": [1426, 809, 669], "formation_energy_eV": {"r²SCAN": 2.5, "HSE06": 2.47, "DD-PBE0": 2.83, "HISS": 3.09, "HSE06, relaxed": 2.52}, "of_which_the_images'_correction_in_r²SCAN_eV": 0.1, "a_lower_form_one_hop_away": {"hop": "from H on metal to a hydroxyl", "barrier_in_r²SCAN_eV": 1.37, "formation_energy_eV": {"r²SCAN": 2.41, "HSE06": 2.29, "DD-PBE0": 2.65, "HISS": 3.06, "HSE06, relaxed": 2.33}}, "to_add_for_a_free_energy_eV": {"for its O, against 0.2 bar of O₂": {"100 °C": -0.39}, "for its H, against 0.05 bar of H₂": {"100 °C": 0.3, "250 °C": 0.42}, "note": "Those two gases can't be in equilibrium together. In H₂, water sets a far lower potential for O, which wasn't calculated."}}, {"charge": "0", "starting_structures": "2, of which 2 gave electrons to the conduction band", "no_form": "r²SCAN found none here, and the hybrids weren't tried."}, {"charge": "−1", "starting_structures": "54, of which 51 gave electrons to the conduction band and 1 went to another place or bonding", "hydrogen_is": "H on metal", "hydrogen": [{"nearest_O_Å": 2.348, "its_metals": "In at 1.86 Å (5 O), Ga at 2.04 Å (4 O), In at 2.11 Å (6 O)", "Bader_charge_e": -0.48}], "trapped_electrons": {"of_the_highest_filled_level": "In with 4 O has 20% (and gains 0.68 e), In with 5 O has 13% (and gains 0.46 e)", "closest_of_those_metals": "In–In at 2.86 Å, against 3.55 in the perfect film"}, "from_the_chosen_site_Å": 2.78, "film's_change": {"furthest_move": "In by 0.49 Å", "bonds_broken": "1 In–O"}, "atoms_within_3.5_Å_xyz": "H 0.00 0.00 0.00; In -1.39 1.08 -0.60; Ga 1.42 1.46 0.17; In -0.64 -0.74 1.87; O 0.53 1.42 1.79; O 0.49 1.80 -1.48; O 0.19 -2.32 0.62; O 2.46 -0.05 0.22; O -2.35 -0.28 0.73; O -1.86 -0.93 -1.82; In 1.92 -2.11 -0.75; O -1.44 3.02 0.63; In -0.10 -2.02 -2.76; In 1.29 0.83 -3.09", "H's_wavenumbers_cm⁻¹": [1408, 1101, 901], "trapped_electrons'_Kohn–Sham_level_eV": {"r²SCAN": -0.21, "HSE06": -0.78, "DD-PBE0": -1.5, "HISS": -1.31, "HSE06, relaxed": -0.88}, "formation_energy_eV": {"r²SCAN": 5.57, "HSE06": 5.16, "DD-PBE0": 4.86, "HISS": 5.27, "HSE06, relaxed": 5.11}, "of_which_the_images'_correction_in_r²SCAN_eV": 0.08, "to_add_for_a_free_energy_eV": {"for its O, against 0.2 bar of O₂": {"100 °C": -0.39}, "for its H, against 0.05 bar of H₂": {"100 °C": 0.33}, "note": "Those two gases can't be in equilibrium together. In H₂, water sets a far lower potential for O, which wasn't calculated."}}], "level_(+1/−1)_from_the_conduction_edge_eV": {"r²SCAN": 1.53, "HSE06": 1.34, "DD-PBE0": 1.02, "HISS": 1.09, "HSE06, relaxed": 1.3}, "that_level_with_the_lower_forms_one_hop_away_eV": {"r²SCAN": 1.58, "HSE06": 1.44, "DD-PBE0": 1.1, "HISS": 1.1, "HSE06, relaxed": 1.39}, "stable_charge_at_the_conduction_edge,_before_any_hop": {"r²SCAN": "+1", "HSE06": "+1", "DD-PBE0": "+1", "HISS": "+1", "HSE06, relaxed": "+1"}, "those_methods_agree_on_it": true, "formation_energy_of_this_site's_vacancy_with_no_H,_before_any_settling_elsewhere,_by_charge_eV": {"+2": {"r²SCAN": 2.7, "HSE06": 2.73, "DD-PBE0": 3.43, "HISS": 3.74, "HSE06, relaxed": 2.79}, "0": {"r²SCAN": 3.21, "HSE06": 2.95, "DD-PBE0": 2.99, "HISS": 3.37, "HSE06, relaxed": 2.94}}, "energy_of_filling_it_from_H₂,_for_each_H,_with_electrons_at_the_conduction_edge_eV": {"from charge 0 to +1": {"r²SCAN": -0.71, "HSE06": -0.48, "DD-PBE0": -0.16, "HISS": -0.29, "HSE06, relaxed": -0.42}, "from charge +2 to +1": {"r²SCAN": -0.19, "HSE06": -0.26, "DD-PBE0": -0.61, "HISS": -0.65, "HSE06, relaxed": -0.27}}, "notes": ["At charge −1, in r²SCAN, the highest filled level lies over the conduction edge or within 0.3 eV of it, so in a larger cell the band may take its electrons."], "note_on_the_runs": "A run of rough relaxations has up to four, with the time of all and the steps of the longest.", "run_times": ["rough r²SCAN relaxations of a search, in our DFT code, 11 runs (168 atoms): 65 to 310 s each on 8 vCPUs (AMD EPYC).", "relaxations with a learned potential, and not DFT (168 atoms): 7 s on one shared H100.", "rough r²SCAN relaxations of a search, in our DFT code, 16 runs (168 atoms): 102 to 1,136 s each on 4 vCPUs (AMD EPYC, Intel Xeon).", "r²SCAN relaxation and single point, in our DFT code, 2 runs (168 atoms): 270 to 788 s each on 8 vCPUs (AMD EPYC, Intel Xeon).", "single points in HSE06, DD-PBE0, HISS, with the search for lower states, in our DFT code, 2 runs (168 atoms): 38 to 60 s each on one H200.", "HSE06 relaxation and single point, in our DFT code, 2 runs (168 atoms): 21 to 28 s each on one H200.", "r²SCAN force constants by finite differences, in our DFT code, 3 runs (168 atoms): 213 to 260 s each on 8 vCPUs (AMD EPYC).", "single points in HSE06, DD-PBE0, HISS, with the search for lower states, in our DFT code (168 atoms): 40 s on one H100.", "HSE06 relaxation and single point, in our DFT code (168 atoms): 23 s on one H100.", "the molecule O₂ in each method, in our DFT code (2 atoms): 46 s on one H200.", "the molecule H₂ in each method, in our DFT code (2 atoms): 46 s on one H200.", "r²SCAN relaxation and single point, in our DFT code (168 atoms): 20 s on one H200.", "single points in r²SCAN, HSE06, DD-PBE0, HISS, with the search for lower states, in our DFT code (168 atoms): 138 s on one H200.", "single points in HSE06, with the search for lower states, in our DFT code (168 atoms): 41 s on one H200."]}